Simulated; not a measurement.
{"formula": "Ba2RhSn6", "space_group": "P-3m1", "property": "relaxed structure and formation energy", "method": {"name": "r²SCAN", "program": "dft", "known_error": "On alloys and other crystals with few anions or none in our tests, it missed measured formation enthalpies by 0.05 eV per atom and volumes by 1.5% on average. Its competing phases and elements may have used any of our builds. Put on one zero, their energies agreed within 0.13 meV per atom in nine of ten, but about one magnetic run in fifty ended in another state."}, "notes": ["A learned potential took the relaxation's first steps, and DFT finished it. No distortion of lower symmetry was looked for, except any that an order of spins or orbitals brings, so the crystal may be unstable against one.", "The values with spin–orbit coupling rest on a further run, with no atom moved. All the others leave it out.", "The hull is built from a list of measured and predicted phases of these elements, in the same method. Most of those were relaxed by a learned potential and then loosely by DFT, which in a few left the potential's cell as it was.", "In our tests the cohesive energies of 22 transition metals missed by 0.4 eV per atom on average, and a compound carries its elements' errors in proportion.", "The states at the Fermi level are averaged over about 0.1 eV.", "The formation energy is relative to bcc Ba, fcc Rh and grey Sn.", "Our list of phases has no other structure of this formula, so none was compared.", "r²SCAN puts grey tin, the reference for Sn, about 0.1 eV per atom too far below white tin, the metal (against the real difference in Mehl et al., arXiv:2010.07168). So a metal's formation energy can be about 0.1 eV too high for each Sn atom, as our fit to measured intermetallics also finds, with a wide scatter. That changes its energy above the hull only where elemental Sn is a competing phase."], "structure": {"cell": {"a": 6.966, "c": 6.082}, "sites": [["Ba", "2d", "1/3", "2/3", 0.1759], ["Rh", "1a", 0, 0, 0], ["Sn", "6i", 0.1622, 0.8378, 0.6911]], "relaxed_in": "r²SCAN", "before_relaxation": {"source": "a calculated one from the Alexandria database", "space_group": "P-3m1", "cell": {"a": 6.966, "c": 6.136}, "sites": [["Ba", "2d", "1/3", "2/3", 0.1761], ["Rh", "1a", 0, 0, 0], ["Sn", "6i", 0.1646, 0.8354, 0.6918]]}}, "values": {"formation_energy_eV_per_atom": -0.543, "energy_above_hull_meV_per_atom": 56, "cohesive_energy_eV_per_atom": 3.77, "band_gap_eV": 0.0, "states_at_fermi_level_per_eV_per_atom": 0.38, "unenhanced_sommerfeld_coefficient_mJ_per_K2_per_mol_of_atoms": 0.89, "density_g_per_cm3": 7.08, "volume_Å3_per_atom": 28.4, "magnetic_order": "none", "formation_energy_with_spin_orbit_eV_per_atom": -0.543, "band_gap_with_spin_orbit_eV": 0.0, "states_at_fermi_level_with_spin_orbit_per_eV_per_atom": 0.38, "dimensions_of_bonding": 3, "is_polar": false, "nearest_neighbours_Å": {"Rh–Sn": 2.71, "Ba–Sn": 3.58}, "neighbours": {"Ba": "12 Sn (6 at 3.58, 3 at 3.60 and 3 at 3.75 Å)", "Rh": "6 Sn at 2.71 Å [octahedron, angles 77 to 103°]", "Sn": "1 Rh at 2.71 Å, 6 Sn (2 at 3.04, 2 at 3.39 and 2 at 3.58 Å) and 4 Ba (2 at 3.58, 1 at 3.60 and 1 at 3.75 Å)"}, "lowest_mixture_of_other_formulas": [{"formula": "BaSn2", "space_group": "P-3m1", "share_of_atoms": 0.667, "formation_energy_eV_per_atom": -0.696, "structure_is_from": "the Materials Project"}, {"formula": "RhSn2", "space_group": "Fm-3m", "share_of_atoms": 0.333, "formation_energy_eV_per_atom": -0.407, "structure_is_by_analogy": true}], "energy_above_that_mixture_meV_per_atom": 56}, "notes_on_the_results": {"notes": ["No lower state came from starting with parallel or opposed spins."]}, "run_times": {"relaxation_and_ground_state": ["The learned potential PET-MAD, first guess at the structure, which DFT may not use (9 atoms): 12 s on 4 vCPUs (AMD EPYC).", "r²SCAN single point, 6 runs (9 atoms): from 9 s (150 k-points, light settings) to 18 s (384 k-points) on 4 vCPUs (AMD EPYC), summing to 79 s.", "r²SCAN single point, 3 runs (18 atoms, spin-polarised, light settings): from 9 s (75 k-points) to 16 s (72 k-points) on 16 vCPUs (AMD EPYC), summing to 38 s.", "r²SCAN relaxation (9 atoms, 162 k-points, 6 steps): 12 s on 16 vCPUs (AMD EPYC).", "r²SCAN single point with band energies (9 atoms, 180 k-points, bands at 114 k-points): 11 s on 16 vCPUs (Intel Xeon).", "r²SCAN single point with density of states (9 atoms, 5×5×5 k-mesh, 10×10×10 k-mesh for the density of states): 11 s on 16 vCPUs (AMD EPYC).", "r²SCAN+SOC single point with density of states (9 atoms, 5×5×5 k-mesh, 10×10×10 k-mesh for the density of states): 27 s on 16 vCPUs (AMD EPYC).", "Together these used 32 vCPU-minutes."]}}